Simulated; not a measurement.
{"formula": "Ca3Ge4", "space_group": "P6_3/m", "property": "point defect", "of": {"defect": "Ge vacancy", "site": ["Ge", "12i", 0.0897, 0.3462, 0.1049]}, "method": {"name": "r²SCAN supercell at one k-point, searched from several starting structures in PBEsol, corrected for its size, and set against HSE06's band edges", "program": "VASP 6.6.1, with our DFT code for the band edges and the permittivity, and pydefect 0.10.1 for the correction"}, "caution": "Some of these results are doubtful; see the notes after them.", "values": {"host_band_gap_eV": 0.7, "stable_charges": [0], "further_charges_may_be_stable": true, "transition_levels": [], "formation_energy_with_fermi_level_at_valence_band_top_eV": {"0": 1.17}, "formation_energy_with_fermi_level_in_mid_gap_eV": 1.17, "growth_for_these_energies": {"favours_the_defect": "most", "chemical_potentials_from_elements_at_0_K_eV": {"Ge": -0.17}, "in_equilibrium_with": ["the phases into which the crystal would decompose, in its place", "solid CaGe from the Materials Project", "solid CaGe₂ from the Materials Project"]}}, "structure": {"cell": {"a": 8.711, "c": 15.166}, "sites": [["Ca", "2a", 0, 0, 0.25], ["Ca", "2b", 0, 0, 0], ["Ca", "2c", "1/3", "2/3", 0.25], ["Ca", "12i", 0.0914, 0.4252, 0.5997], ["Ge", "2d", "2/3", "1/3", 0.25], ["Ge", "4f", "1/3", "2/3", 0.0526], ["Ge", "6h", 0.3697, 0.0563, 0.25], ["Ge", "12i", 0.0897, 0.3462, 0.1049]], "relaxed_in": "r²SCAN", "starting_structure": "a calculated one from the Materials Project"}, "ground_state": {"method": "r²SCAN", "program": "our DFT code", "energy_above_hull_meV_per_atom": 13, "magnetic_order": "none"}, "notes_on_the_results": {"notes": ["Charges from +2 to −2 were calculated, in a supercell of 126 atoms whose images lie 15.1 Å apart. There, at one mean-value k-point, away from Γ, VASP relaxed 15 defect structures with PBEsol, and then, with r²SCAN, the best at each charge that the defect held. A relaxation stops, often at its first step in the second functional, once it is predicted to gain under 4 meV more in the first or 8 meV in the second, and that gain is counted. One that runs out of steps may have up to 50 meV left. The size correction (after Kumagai and Oba) uses a static permittivity of 26 to 30 by axis, from our DFT code's perturbation theory with r²SCAN. That functional gives this crystal a direct gap of only 0.53 eV, so the permittivity is a rough one, from a coarse k-mesh that avoids the points of high symmetry. Of three sites it is on the one that is lowest at a charge of 0, by 0.01 and 0.21 eV in PBEsol. Its other charges were started only there, and on another site its levels may differ. Of the four sites that Ge has, only three were calculated.", "Aligned by the mean electrostatic potential, HSE06's valence-band top lies 0.10 eV below r²SCAN's, and its conduction-band bottom 0.12 eV above r²SCAN's, whose gap is 0.48 eV with the supercell's settings. Unless it is said below, a deep level stays put while those edges move, so its depth changes by that edge's shift.", "The defect seems to be neutral at every Fermi level, with no level in the gap.", "At a charge of 0, its 2 nearest Ge (at first 2.49 to 2.65 Å away) move by up to 0.2 Å inwards, and its nearest Ca (at first 2.98 Å away) moves about 0.15 Å inwards.", "These energies put the crystal 13 meV per atom above its competing phases of other formulas, which is within the functional's error, so it is taken as level with them, which narrows the chemical potentials' range or fixes them.", "These further numbers aren't settled. A state at a charge of +1 isn't counted, since a carrier is too loosely held for this method to be trusted on its energy. If it is counted, then by r²SCAN's own states, at +2, +1 and 0, (+1/0) lies 0.14 eV above the valence-band top. A carrier in a wide orbital is counted from its band edge there, and moves with it from r²SCAN to HSE06. The energy of so spread a hole depends on the cell. At its one k-point, the perfect crystal's highest filled level lies 0.06 eV below the valence-band top.", "A separate search, for the crystal's doping limits, found this defect lower, with a formation energy at the valence-band top of 1.49 eV at a charge of −1 and 1.91 eV at −2, though perhaps on another site. So a stable charge or a level may be missing or wrong here.", "The remaining notes are on the crystal's structure and ground state.", "Learned potentials relaxed some other structures of this formula and put them higher, and DFT didn't calculate them, so one may still be lower.", "In r²SCAN, a gap as narrow as this crystal's is often half the real one, or less."], "on_the_method": {"known_error": "This sort of defect wasn't checked systematically, but donors' levels deeper than 0.1 eV were 0.4 eV from measured ones on average, and anion vacancies' 0.6 eV; formation energies were 0.5 eV off for Schottky and Frenkel pairs, nearly all in halides, and a like calculation of neutral oxygen vacancies was 0.8 eV off."}}, "run_times": {"this_property": ["Our DFT code, r²SCAN single point (42 atoms, 18 k-points): 36 s on 4 vCPUs (Intel Xeon).", "Our DFT code, HSE06 single point with band energies (42 atoms, 2×2×2 k-mesh, bands at 3 k-points): 6.2 min on 32 vCPUs (Intel Xeon).", "Our DFT code, r²SCAN single point with band energies (42 atoms, 32 k-points, bands at 4 k-points): 17 s on 16 vCPUs (AMD EPYC).", "Our DFT code, r²SCAN DFPT permittivity and Born charges with their ground state (42 atoms, 18 k-points): 22 min on 16 vCPUs (AMD EPYC).", "Our DFT code, r²SCAN DFPT Γ-point phonons with their ground state (42 atoms, 18 k-points): 5.1 h on 16 vCPUs (AMD EPYC).", "pydefect, finite-size charge corrections, 12 runs: 2 to 3 s each on 4 vCPUs (AMD EPYC), summing to 29 s.", "Its runs, timed or not, include those on the perfect crystal, and any on an element, but not those behind its hull of competing phases."]}}